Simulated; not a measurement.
{"formula": "RbErO2", "space_group": "R-3m", "property": "electronic permittivity and Born charges", "method": {"name": "HSE06 perturbation theory, with the ions held, on the structure from r²SCAN", "program": "our DFT code", "known_error": "In our tests of HSE06 on 19 crystals without moments, the electronic permittivity was typically 2% from the measured one, and at worst 35% too low, but no tested crystal had 4f in the core."}, "notes": ["The indices and the reflectance, at normal incidence, hold well below the gap and above the vibrations, and the polarisability is by Clausius and Mossotti's relation. A single permittivity is a mean over directions, and the single index and the reflectance follow from the mean electronic permittivity. The principal indices are listed lowest first, and the birefringence is their spread.", "Tensors have x along a and y in the plane of a and b, and a Born tensor is that of the atom at its site's listed position, with a row for each direction of the field.", "The structure's stability wasn't tested in HSE06.", "The remaining notes are on the crystal's structure and ground state.", "Er is calculated as trivalent, with its 4f electrons held in the core, so their moment and levels are left out. Its PAW file is pslibrary's, regenerated with an added f projector that was set by agreement with VASP.", "The gap in r²SCAN is usually too narrow, but the 4f levels that are left out, above all Pr's and Tb's, can really lie inside a wide gap, and make the real one narrower still."], "structure": {"cell": {"a": 3.435, "c": 19.481}, "sites": [["Rb", "3a", 0, 0, 0], ["Er", "3b", 0, 0, 0.5], ["O", "6c", 0, 0, 0.2247]], "relaxed_in": "r²SCAN", "starting_structure": "a measured one from the Crystallography Open Database"}, "values": {"electronic_permittivity": 3.32, "refractive_index": 1.82, "principal_refractive_indices": [1.769, 1.849, 1.849], "birefringence": 0.08, "reflectance_below_the_gap": 0.085, "electronic_polarisability_Å3_per_formula_unit": 6.91, "electronic_permittivity_tensor": [[3.42, 0, 0], [0, 3.42, 0], [0, 0, 3.13]], "born_charges_e": [{"site": "Rb", "mean": 1.28, "tensor": [[1.07, 0, 0], [0, 1.07, 0], [0, 0, 1.69]]}, {"site": "Er", "mean": 3.56, "tensor": [[4.08, 0, 0], [0, 4.08, 0], [0, 0, 2.53]]}, {"site": "O", "mean": -2.42, "tensor": [[-2.57, 0, 0], [0, -2.57, 0], [0, 0, -2.11]]}]}, "ground_state": {"method": "r²SCAN", "program": "our DFT code", "energy_above_hull_meV_per_atom": 0, "magnetic_order_without_4f_moments": "none"}, "notes_on_the_results": {"notes": ["The field's first k-mesh was too coarse, so HSE06's response is from a finer one."]}, "run_times": {"this_property": ["Our DFT code, HSE06 single point (4 atoms, 49 k-points): 10 s on 16 vCPUs (AMD EPYC).", "Our DFT code, HSE06 DFPT permittivity and Born charges with their ground state (4 atoms, 49 k-points): 1.7 min on 16 vCPUs (AMD EPYC).", "Our DFT code, HSE06 DFPT permittivity and Born charges with their ground state (4 atoms, 196 k-points, 256-point k-mesh for the field's response in a reduced basis, 672-point k-mesh for the sum of the electric susceptibility, 4×4×4 k-mesh for the exact exchange in that response): 5.6 min on 32 vCPUs (AMD EPYC).", "Together these used 3.5 vCPU-hours."]}}